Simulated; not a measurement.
{"formula": "Yb2Pd2Cd", "space_group": "P4/mbm", "property": "electric field gradients and quadrupole couplings", "method": {"name": "r²SCAN", "program": "our DFT code", "known_error": "In our tests on 74 crystals, 83 quadrupole couplings of various elements lay typically 10% from the measured ones, and within 25% four times in five, though small ones can be far off."}, "notes": ["The gradients are for atoms at rest. Vzz is the tensor's principal value of largest size. A coupling is the size of eQVzz/h, for the isotope's tabulated quadrupole moment Q (Stone, IAEA, INDC(NDS)-0833, 2021).", "Spin–orbit coupling is left out, which can move the gradients at and beside Yb. In our tests it moved some heavy elements' by next to nothing, and Bi's in Bi₂Se₃ by over half.", "The gradient at Pd is what is left of large parts that cancel. In our repeats of gradients over 0.3 × 10²¹ V/m² that passed our other checks, our DFT code's and VASP's sizes differed by over a quarter at 3 of 36 sites of Pd and 12 of 55 of Pt.", "The remaining notes are on the crystal's structure and ground state.", "r²SCAN binds trivalent Yb too weakly, by about 0.6 eV for each Yb atom beyond its usual error, and divalent YbCl₂ by 0.4, in our tests against measurement. It also puts Yb's filled 4f levels too high, which narrows the gap of a compound of divalent Yb or closes it."], "caution": "Some of these results are doubtful; see the notes after them.", "structure": {"cell": {"a": 7.536, "c": 3.828}, "sites": [["Yb", "4g", 0.1684, 0.6684, 0], ["Pd", "4h", 0.3681, 0.8681, 0.5], ["Cd", "2b", 0, 0, 0.5]], "relaxed_in": "r²SCAN", "starting_structure": "a calculated one from the Materials Project"}, "values": {"sites": {"Yb": {"Vzz_1e21_V_per_m2": null}, "Pd": {"Vzz_1e21_V_per_m2": 8.61, "asymmetry": 0.12, "Vzz_axis": "along c", "isotope": "105Pd", "quadrupole_coupling_size_MHz": 137, "highest_NQR_line_MHz": 41.1}, "Cd": {"Vzz_1e21_V_per_m2": 11.1, "asymmetry": 0.0}}}, "ground_state": {"method": "r²SCAN", "program": "our DFT code", "energy_above_hull_meV_per_atom": 5, "magnetic_order": "none", "kind_of_order_is_decided_in_this_method": false}, "notes_on_the_results": {"notes": ["In 10²¹ V/m², Vzz comes out as +8.43 (asymmetry 0.53) at Yb. That isn't given as a value, since the f shell may be partly filled, and this calculation can't be relied on for which of its orbitals are filled.", "By Löwdin's projections, Pd's d orbitals hold 9.42 electrons, and dxy + dx²−y² − (dxz + dyz)/2 − dz² is +0.02, with z along the axis of Vzz. These counts move charge from anions to cations, so they compare only between sites with like neighbours, and to about 0.03 electron. A positive imbalance makes Vzz more positive, but uneven p orbitals, which aren't counted, often outweigh it.", "At Cd, a coarser mesh of k-points may change the gradient by up to a quarter, or by 0.04 × 10²¹ V/m² where it is small.", "The remaining notes are on the crystal's structure and ground state.", "The magnetic order is undecided, since the lowest states are too close to rank with confidence.", "Spin–orbit coupling takes the ground state's density of states at the Fermi level from 0.99 to 3.66 per eV per atom. So large a change may come from a sharp peak, and is then unreliable."]}, "run_times": {"this_property": ["Our DFT code, r²SCAN single point with electric field gradients, 2 runs (10 atoms): 27 s (882 k-points) and 44 s (1,792 k-points) on 16 vCPUs (AMD EPYC).", "Our DFT code, r²SCAN single point (10 atoms, 512 k-points): 65 s on 4 vCPUs (AMD EPYC).", "Together these used 23 vCPU-minutes."]}}